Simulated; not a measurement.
{"formula": "LiHg2I", "space_group": "Cmcm", "property": "plasma frequency and Fermi velocity", "method": {"name": "r²SCAN+rVV10", "program": "The DFT code and BoltzTraP2 26.3.1", "known_error": "In our tests on 28 metals, its plasma frequencies missed the measured ones by 13% in the median and were mostly too high, most of all in the magnets Fe and FeSn, at 1.7 and 2.6 times the measured."}, "notes": ["BoltzTraP2 interpolated the bands from 16641 irreducible k-points. The sums over the Fermi surface are at 300 K, without spin–orbit coupling. The plasma frequency is Drude's, unscreened. All electrons are taken to have one mean free path λ, which isn't calculated. Correlations that make electrons heavier are left out."], "caution": "Some of these results are doubtful; see the notes after them.", "structure": {"cell": {"a": 4.193, "b": 26.152, "c": 4.102}, "sites": [["Li", "4c", 0, 0.2019, 0.25], ["Hg", "4c", 0, 0.5473, 0.25], ["Hg", "4c", 0, 0.9343, 0.25], ["I", "4c", 0, 0.3107, 0.25]], "relaxed_in": "r²SCAN+rVV10", "starting_structure": "a calculated one from the Alexandria database"}, "values": {"plasma_frequency_eV": 3.24, "rms_fermi_velocity_1e5_m_per_s": 10.5, "resistivity_times_mean_free_path_1e-16_ohm_m2": 51.5, "lowest_plasma_frequency_eV": 0.16, "highest_plasma_frequency_eV": 4.38, "resistivity_times_mean_free_path_along_best_axis_1e-16_ohm_m2": 29.2, "resistivity_times_mean_free_path_along_worst_axis_1e-16_ohm_m2": null}, "ground_state": {"method": "r²SCAN+rVV10", "program": "dft", "energy_above_hull_meV_per_atom": 81, "magnetic_order": "none"}, "notes_on_the_results": {"notes": ["The plasma frequency is 4.38 eV along c, 3.52 along a and 0.16 along b, with a root mean square of 3.24. On their own k-mesh, these sums have 0.10 states per eV and atom at the Fermi level.", "The resistivity times λ is 29.2 × 10⁻¹⁶ Ω m² along c, 41.8 along a and 13000 along b, with a harmonic mean of 51.5. A product of over 999 isn't given as a value, since it is only rough, and the k-mesh's noise can make it far too low.", "A plasma frequency under 0.2 eV may be mostly the k-mesh's noise.", "The remaining notes are on the crystal's structure and ground state.", "The crystal's relaxation moved far from the starting structure."]}, "run_times": {"this_property": ["r²SCAN+rVV10 single point with band energies, 29 runs (8 atoms, 196 k-points): from 5 s (bands at 75 k-points) to 1.9 min (bands at 1,347 k-points) on 16 vCPUs, summing to 16 min.", "BoltzTraP2, band interpolation and Boltzmann transport, 5 runs (8 atoms, 6 bands): from 11 s (75 irreducible k-points) to 63 s (2,781 irreducible k-points) on 4 vCPUs (AMD EPYC), summing to 1.9 min.", "BoltzTraP2, band interpolation and Boltzmann transport, 2 runs (8 atoms, 6 bands): 4.0 min (8,085 irreducible k-points) and 17 min (16,641 irreducible k-points) on 32 vCPUs.", "Together these used 16 vCPU-hours."]}}